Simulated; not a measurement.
{"formula": "Ti6Mn5Ir", "space_group": "Immm", "property": "relaxed structure and formation energy", "method": {"name": "r²SCAN", "program": "dft", "known_error": "On magnetic metals in our tests, it missed measured formation enthalpies by 0.08 eV per atom and volumes by 2% on average. Its competing phases and elements may have used any of our builds. Put on one zero, their energies agreed within 0.13 meV per atom in nine of ten, but about one magnetic run in fifty ended in another state."}, "notes": ["A learned potential took the relaxation's first steps, and DFT finished it. No distortion of lower symmetry was looked for, except any that an order of spins or orbitals brings, so the crystal may be unstable against one.", "The values with spin–orbit coupling rest on a further run, with no atom moved and the spins started along c. All the others leave it out.", "The hull is built from a list of measured and predicted phases of these elements, in the same method. Most of those were relaxed by a learned potential and then loosely by DFT, which in a few left the potential's cell as it was.", "In our tests the cohesive energies of 22 transition metals missed by 0.4 eV per atom on average, and a compound carries its elements' errors in proportion.", "The states at the Fermi level are averaged over about 0.1 eV.", "A label such as Ti1 counts that element's sites, in the structure's order.", "The formation energy is relative to ω-Ti (lower in r²SCAN than its usual form), antiferromagnetic δ-Mn (lower in r²SCAN than its usual form) and fcc Ir.", "Our list of phases has no other structure of this formula, so none was compared.", "r²SCAN can give a metal moments that are too large, or that the real one lacks, and can choose the wrong order."], "structure": {"cell": {"a": 4.27, "b": 6.042, "c": 12.769}, "sites": [["Ti", "4g", 0, 0.2438, 0], ["Ti", "8l", 0, 0.2531, 0.3312], ["Mn", "2b", 0, 0.5, 0.5], ["Mn", "4i", 0, 0, 0.1665], ["Mn", "4j", 0.5, 0, 0.3316], ["Ir", "2c", 0.5, 0.5, 0]], "relaxed_in": "r²SCAN", "before_relaxation": {"source": "a calculated one from the Alexandria database", "space_group": "Immm", "cell": {"a": 4.257, "b": 6.022, "c": 12.728}, "sites": [["Ti", "4g", 0, 0.2419, 0], ["Ti", "8l", 0, 0.254, 0.3304], ["Mn", "2b", 0, 0.5, 0.5], ["Mn", "4i", 0, 0, 0.1666], ["Mn", "4j", 0.5, 0, 0.3323], ["Ir", "2c", 0.5, 0.5, 0]]}}, "values": {"formation_energy_eV_per_atom": -0.314, "energy_above_hull_meV_per_atom": 0, "cohesive_energy_eV_per_atom": 4.6, "band_gap_eV": 0.0, "states_at_fermi_level_per_eV_per_atom": 0.65, "unenhanced_sommerfeld_coefficient_mJ_per_K2_per_mol_of_atoms": 1.54, "density_g_per_cm3": 7.6, "volume_Å3_per_atom": 13.73, "magnetic_order": "ferrimagnetic", "kind_of_order_is_decided_in_this_method": true, "net_moment_μB_per_formula_unit": 3.31, "formation_energy_with_spin_orbit_eV_per_atom": -0.315, "band_gap_with_spin_orbit_eV": 0.0, "states_at_fermi_level_with_spin_orbit_per_eV_per_atom": 0.66, "dimensions_of_bonding": 3, "is_polar": false, "nearest_neighbours_Å": {"Ti–Mn": 2.56, "Ti–Ir": 2.64}, "neighbours": {"Ti1": "6 Mn (4 at 2.59 and 2 at 2.65 Å), 2 Ir at 2.64 Å and 6 Ti (1 at 2.95, 4 at 3.03 and 1 at 3.10 Å)", "Ti2": "7 Mn at 2.56 to 2.63 Å, 1 Ir at 2.64 Å and 6 Ti (3 at 2.98, 2 at 3.03 and 1 at 3.06 Å)", "Mn1": "8 Ti (4 at 2.59 and 4 at 2.62 Å), 4 Mn at 3.01 Å and 2 Ir at 3.02 Å", "Mn2": "8 Ti (2 at 2.59 and 6 at 2.60 Å) and 6 Mn (2 at 3.00, 2 at 3.01 and 2 at 3.02 Å)", "Mn3": "8 Ti (2 at 2.56, 4 at 2.63 and 2 at 2.65 Å), 4 Mn (2 at 3.00 and 2 at 3.02 Å) and 2 Ir at 3.03 Å", "Ir": "8 Ti at 2.64 Å and 6 Mn (2 at 3.02 and 4 at 3.03 Å)"}, "lowest_mixture_of_other_formulas": [{"formula": "TiMn", "space_group": "Pm-3m", "share_of_atoms": 0.667, "formation_energy_eV_per_atom": -0.124, "structure_is_by_analogy": true}, {"formula": "Ti2MnIr", "space_group": "Fm-3m", "share_of_atoms": 0.333, "formation_energy_eV_per_atom": -0.682, "structure_is_from": "the Materials Project"}], "energy_above_that_mixture_meV_per_atom": -5}, "notes_on_the_results": {"notes": ["The relaxed crystal is itself among the listed phases, one from Alexandria."]}, "run_times": {"relaxation_and_ground_state": ["The learned potential PET-OMat, first guess at the structure, which DFT may not use (12 atoms): 9 s on 4 vCPUs (AMD EPYC).", "r²SCAN single point (12 atoms, 64 k-points, spin-polarised): 57 s on 4 vCPUs (AMD EPYC).", "r²SCAN single point (12 atoms, 243 k-points, spin-polarised, light settings): 23 s on 16 vCPUs (AMD EPYC).", "r²SCAN relaxation, 3 runs (spin-polarised): from 21 s (12 atoms, 243 k-points, 6 steps) to 53 s (24 atoms, 120 k-points, 8 steps) on 16 vCPUs (AMD EPYC), summing to 1.8 min.", "r²SCAN single point, 32 runs (12 atoms, 243 k-points, light settings): from 11 s to 68 s (spin-polarised) on 4 vCPUs (AMD EPYC), summing to 23 min.", "r²SCAN single point, 48 runs (spin-polarised): from 10 s (12 atoms, 243 k-points, light settings) to 89 s (24 atoms, 200 k-points, light settings) on 16 vCPUs (AMD EPYC), summing to 21 min.", "r²SCAN single point with band energies (12 atoms, 540 k-points, bands at 210 k-points, spin-polarised): 30 s on 16 vCPUs (AMD EPYC).", "r²SCAN single point with density of states (12 atoms, 135 k-points, 1,080-point k-mesh for the density of states, spin-polarised): 18 s on 16 vCPUs (AMD EPYC).", "r²SCAN+SOC single point with density of states (12 atoms, 135 k-points, 1,080-point k-mesh for the density of states): 47 s on 16 vCPUs (AMD EPYC).", "Together these used 8.3 vCPU-hours."]}}